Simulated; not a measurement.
{"series": "A molecule breaks one of a surface atom's bonds (the etchant: H₂O; the surface: α-quartz SiO₂(10-10) with 7.6 vicinal silanols per nm²; the site: 1; the bond: to *O (a back bond); the atom's end groups: (OH); the atom's bonds to the solid: 3)", "what_changes": "the proton's relay", "about": "These values are gathered from the members' own records, and the series may have further members that aren't given here. A pair of members is compared in the methods that have both. The methods disagree on it if two put it in opposite orders, each by more than any stated margin, and it's otherwise too close to tell if one is within that margin. Signs are counted likewise. A percentage is null where the mean size is within the margin. Agreement between methods doesn't show that they're right.", "quantities": [{"quantity": "the barrier from the lowest earlier minimum on the surface to the saddle, in eV", "methods_and_checks": ["Plane-wave PAW DFT on slabs in VASP 6.6.1, with no zero-point terms. A learned potential proposed the structures, r²SCAN+rVV10 converged them, and any other method is a single point on those. Where 17 saddles from the same search were set against experiments, mostly for small molecules on silicon and metals, r²SCAN+rVV10's energy from the gas was off by 0.38 eV on average (70% of their mean size), and too low in 16. Against seven measured activation energies of eliminations from silanes, halodisilanes and germanes in the gas, r²SCAN+rVV10 with zero-point terms was off by 0.18 eV on average (8%), and missed our mark on the changes between like reactions (0.28 eV off, or about 100% of their mean size). On those molecules ωB97M-V (7%) and CCSD(T) (5%) met our marks. The highest step of one atom's removal didn't predict the measured activation energies of eight whole etches of Si and SiO₂, and missed our mark. Three of those, all by halogens or their atoms, had a stage for which no path to a stable product was found, and the other five were off by 0.8 eV on average (about 80%). These checks, and any counts of repeated searches, are from calculations in our DFT code, another code. The quickest 26 of 28 steps that were searched afresh in both codes had the same sort of outcome, though in one a search found only a part of the path. Their r²SCAN+rVV10 barriers and other energies differed by a mean 0.018 eV (under 2%), and by at most 0.05 eV but for two reaction energies (0.13 and 0.28 eV), whose searches probably found different products. The other 2 weren't compared. RPBE has no dispersion term, so can put a state that dispersion binds, as it does a large adsorbed molecule, far too high. The methods' agreement is therefore also counted without it. A value “on a cluster” is a hybrid's on the slab, corrected to the named method on a cluster that is cut from it, and so isn't independent of that hybrid's."], "members": [{"member": "H₂O", "note": "Its own record lists a doubt.", "r²SCAN+rVV10": 2.34, "CCSD(T) on a cluster": 2.55, "HSE06-D3(BJ)": 2.51, "rev-vdW-DF2": 2.4, "RPBE": 3.01, "ωB97M-V on a cluster": 2.44}, {"member": "a group of the surface", "r²SCAN+rVV10": 2.46, "CCSD(T) on a cluster": 2.8, "HSE06-D3(BJ)": 2.66, "rev-vdW-DF2": 2.38, "RPBE": 2.94, "ωB97M-V on a cluster": 2.7}, {"member": "none", "r²SCAN+rVV10": 2.01, "CCSD(T) on a cluster": 2.26, "HSE06-D3(BJ)": 2.13, "rev-vdW-DF2": 1.98, "RPBE": 2.32, "ωB97M-V on a cluster": 2.15}], "agreement": {"margin": 0.03, "all methods but CCSD(T) on a cluster and RPBE and ωB97M-V on a cluster": {"on_each_member's_sign": {"agree": 3, "disagree": 0}, "on_each_pair's_order": {"agree": 2, "disagree": 0, "too_close_to_tell": 1}}, "all methods": {"on_each_member's_sign": {"agree": 3, "disagree": 0}, "on_each_pair's_order": {"agree": 2, "disagree": 1}}, "HSE06-D3(BJ) against r²SCAN+rVV10": {"on_each_member's_sign": {"agree": 3, "disagree": 0}, "on_each_pair's_order": {"agree": 3, "disagree": 0}, "mean_difference": 0.163, "mean_absolute_difference_as_percent_of_the_mean_size": 7.2, "mean_absolute_difference_in_changes_between_members_as_percent_of_their_mean_size": 17.8}, "rev-vdW-DF2 against r²SCAN+rVV10": {"on_each_member's_sign": {"agree": 3, "disagree": 0}, "on_each_pair's_order": {"agree": 2, "disagree": 0, "too_close_to_tell": 1}, "mean_difference": -0.0167, "mean_absolute_difference_as_percent_of_the_mean_size": 2.5, "mean_absolute_difference_in_changes_between_members_as_percent_of_their_mean_size": 31.1}, "CCSD(T) on a cluster against r²SCAN+rVV10": {"on_each_member's_sign": {"agree": 3, "disagree": 0}, "on_each_pair's_order": {"agree": 3, "disagree": 0}, "mean_difference": 0.267, "mean_absolute_difference_as_percent_of_the_mean_size": 11.7, "mean_absolute_difference_in_changes_between_members_as_percent_of_their_mean_size": 28.9}, "RPBE against r²SCAN+rVV10": {"on_each_member's_sign": {"agree": 3, "disagree": 0}, "on_each_pair's_order": {"agree": 2, "disagree": 1}, "mean_difference": 0.487, "mean_absolute_difference_as_percent_of_the_mean_size": 21.4, "mean_absolute_difference_in_changes_between_members_as_percent_of_their_mean_size": 80.0}, "ωB97M-V on a cluster against r²SCAN+rVV10": {"on_each_member's_sign": {"agree": 3, "disagree": 0}, "on_each_pair's_order": {"agree": 3, "disagree": 0}, "mean_difference": 0.16, "mean_absolute_difference_as_percent_of_the_mean_size": 7.0, "mean_absolute_difference_in_changes_between_members_as_percent_of_their_mean_size": 31.1}}}, {"quantity": "the largest rise on the whole way from the reactants to the products, any desorption included, in eV", "methods_and_checks": ["Plane-wave PAW DFT on slabs in VASP 6.6.1, with no zero-point terms. A learned potential proposed the structures, r²SCAN+rVV10 converged them, and any other method is a single point on those. Where 17 saddles from the same search were set against experiments, mostly for small molecules on silicon and metals, r²SCAN+rVV10's energy from the gas was off by 0.38 eV on average (70% of their mean size), and too low in 16. Against seven measured activation energies of eliminations from silanes, halodisilanes and germanes in the gas, r²SCAN+rVV10 with zero-point terms was off by 0.18 eV on average (8%), and missed our mark on the changes between like reactions (0.28 eV off, or about 100% of their mean size). On those molecules ωB97M-V (7%) and CCSD(T) (5%) met our marks. The highest step of one atom's removal didn't predict the measured activation energies of eight whole etches of Si and SiO₂, and missed our mark. Three of those, all by halogens or their atoms, had a stage for which no path to a stable product was found, and the other five were off by 0.8 eV on average (about 80%). These checks, and any counts of repeated searches, are from calculations in our DFT code, another code. The quickest 26 of 28 steps that were searched afresh in both codes had the same sort of outcome, though in one a search found only a part of the path. Their r²SCAN+rVV10 barriers and other energies differed by a mean 0.018 eV (under 2%), and by at most 0.05 eV but for two reaction energies (0.13 and 0.28 eV), whose searches probably found different products. The other 2 weren't compared. RPBE has no dispersion term, so can put a state that dispersion binds, as it does a large adsorbed molecule, far too high. The methods' agreement is therefore also counted without it. A value “on a cluster” is a hybrid's on the slab, corrected to the named method on a cluster that is cut from it, and so isn't independent of that hybrid's."], "members": [{"member": "H₂O", "note": "Its own record lists a doubt. It includes the relay's own desorption. In r²SCAN+rVV10 its surface after the step lies 1.80 eV above the lowest product found, so a better way to the gas may need up to that much less.", "r²SCAN+rVV10": 3.0, "CCSD(T) on a cluster": 3.13, "HSE06-D3(BJ)": 3.1, "rev-vdW-DF2": 2.99, "RPBE": 3.06, "ωB97M-V on a cluster": 3.09}, {"member": "a group of the surface", "r²SCAN+rVV10": 2.46, "CCSD(T) on a cluster": 2.8, "HSE06-D3(BJ)": 2.66, "rev-vdW-DF2": 2.38, "RPBE": 2.94, "ωB97M-V on a cluster": 2.7}, {"member": "none", "r²SCAN+rVV10": 2.01, "CCSD(T) on a cluster": 2.26, "HSE06-D3(BJ)": 2.13, "rev-vdW-DF2": 1.98, "RPBE": 2.32, "ωB97M-V on a cluster": 2.15}], "agreement": {"margin": 0.03, "all methods but CCSD(T) on a cluster and RPBE and ωB97M-V on a cluster": {"on_each_member's_sign": {"agree": 3, "disagree": 0}, "on_each_pair's_order": {"agree": 3, "disagree": 0}}, "all methods": {"on_each_member's_sign": {"agree": 3, "disagree": 0}, "on_each_pair's_order": {"agree": 3, "disagree": 0}}, "HSE06-D3(BJ) against r²SCAN+rVV10": {"on_each_member's_sign": {"agree": 3, "disagree": 0}, "on_each_pair's_order": {"agree": 3, "disagree": 0}, "mean_difference": 0.14, "mean_absolute_difference_as_percent_of_the_mean_size": 5.6, "mean_absolute_difference_in_changes_between_members_as_percent_of_their_mean_size": 10.1}, "rev-vdW-DF2 against r²SCAN+rVV10": {"on_each_member's_sign": {"agree": 3, "disagree": 0}, "on_each_pair's_order": {"agree": 3, "disagree": 0}, "mean_difference": -0.04, "mean_absolute_difference_as_percent_of_the_mean_size": 1.6, "mean_absolute_difference_in_changes_between_members_as_percent_of_their_mean_size": 7.1}, "CCSD(T) on a cluster against r²SCAN+rVV10": {"on_each_member's_sign": {"agree": 3, "disagree": 0}, "on_each_pair's_order": {"agree": 3, "disagree": 0}, "mean_difference": 0.24, "mean_absolute_difference_as_percent_of_the_mean_size": 9.6, "mean_absolute_difference_in_changes_between_members_as_percent_of_their_mean_size": 21.2}, "RPBE against r²SCAN+rVV10": {"on_each_member's_sign": {"agree": 3, "disagree": 0}, "on_each_pair's_order": {"agree": 3, "disagree": 0}, "mean_difference": 0.283, "mean_absolute_difference_as_percent_of_the_mean_size": 11.4, "mean_absolute_difference_in_changes_between_members_as_percent_of_their_mean_size": 42.4}, "ωB97M-V on a cluster against r²SCAN+rVV10": {"on_each_member's_sign": {"agree": 3, "disagree": 0}, "on_each_pair's_order": {"agree": 3, "disagree": 0}, "mean_difference": 0.157, "mean_absolute_difference_as_percent_of_the_mean_size": 6.3, "mean_absolute_difference_in_changes_between_members_as_percent_of_their_mean_size": 15.2}}}, {"quantity": "the saddle's energy from the gas, in eV", "methods_and_checks": ["Plane-wave PAW DFT on slabs in VASP 6.6.1, with no zero-point terms. A learned potential proposed the structures, r²SCAN+rVV10 converged them, and any other method is a single point on those. Where 17 saddles from the same search were set against experiments, mostly for small molecules on silicon and metals, r²SCAN+rVV10's energy from the gas was off by 0.38 eV on average (70% of their mean size), and too low in 16. Against seven measured activation energies of eliminations from silanes, halodisilanes and germanes in the gas, r²SCAN+rVV10 with zero-point terms was off by 0.18 eV on average (8%), and missed our mark on the changes between like reactions (0.28 eV off, or about 100% of their mean size). On those molecules ωB97M-V (7%) and CCSD(T) (5%) met our marks. The highest step of one atom's removal didn't predict the measured activation energies of eight whole etches of Si and SiO₂, and missed our mark. Three of those, all by halogens or their atoms, had a stage for which no path to a stable product was found, and the other five were off by 0.8 eV on average (about 80%). These checks, and any counts of repeated searches, are from calculations in our DFT code, another code. The quickest 26 of 28 steps that were searched afresh in both codes had the same sort of outcome, though in one a search found only a part of the path. Their r²SCAN+rVV10 barriers and other energies differed by a mean 0.018 eV (under 2%), and by at most 0.05 eV but for two reaction energies (0.13 and 0.28 eV), whose searches probably found different products. The other 2 weren't compared. RPBE has no dispersion term, so can put a state that dispersion binds, as it does a large adsorbed molecule, far too high. The methods' agreement is therefore also counted without it. A value “on a cluster” is a hybrid's on the slab, corrected to the named method on a cluster that is cut from it, and so isn't independent of that hybrid's."], "members": [{"member": "H₂O", "note": "Its own record lists a doubt.", "r²SCAN+rVV10": 1.01, "CCSD(T) on a cluster": 1.35, "HSE06-D3(BJ)": 1.26, "rev-vdW-DF2": 1.18, "RPBE": 2.53, "ωB97M-V on a cluster": 1.2}, {"member": "a group of the surface", "r²SCAN+rVV10": 1.8, "CCSD(T) on a cluster": 2.19, "HSE06-D3(BJ)": 2.03, "rev-vdW-DF2": 1.77, "RPBE": 2.68, "ωB97M-V on a cluster": 2.08}, {"member": "none", "r²SCAN+rVV10": 1.35, "CCSD(T) on a cluster": 1.64, "HSE06-D3(BJ)": 1.5, "rev-vdW-DF2": 1.37, "RPBE": 2.05, "ωB97M-V on a cluster": 1.54}], "agreement": {"margin": 0.03, "all methods but CCSD(T) on a cluster and RPBE and ωB97M-V on a cluster": {"on_each_member's_sign": {"agree": 3, "disagree": 0}, "on_each_pair's_order": {"agree": 3, "disagree": 0}}, "all methods": {"on_each_member's_sign": {"agree": 3, "disagree": 0}, "on_each_pair's_order": {"agree": 2, "disagree": 1}}, "HSE06-D3(BJ) against r²SCAN+rVV10": {"on_each_member's_sign": {"agree": 3, "disagree": 0}, "on_each_pair's_order": {"agree": 3, "disagree": 0}, "mean_difference": 0.21, "mean_absolute_difference_as_percent_of_the_mean_size": 15.1, "mean_absolute_difference_in_changes_between_members_as_percent_of_their_mean_size": 12.7}, "rev-vdW-DF2 against r²SCAN+rVV10": {"on_each_member's_sign": {"agree": 3, "disagree": 0}, "on_each_pair's_order": {"agree": 3, "disagree": 0}, "mean_difference": 0.0533, "mean_absolute_difference_as_percent_of_the_mean_size": 5.3, "mean_absolute_difference_in_changes_between_members_as_percent_of_their_mean_size": 25.3}, "CCSD(T) on a cluster against r²SCAN+rVV10": {"on_each_member's_sign": {"agree": 3, "disagree": 0}, "on_each_pair's_order": {"agree": 3, "disagree": 0}, "mean_difference": 0.34, "mean_absolute_difference_as_percent_of_the_mean_size": 24.5, "mean_absolute_difference_in_changes_between_members_as_percent_of_their_mean_size": 12.7}, "RPBE against r²SCAN+rVV10": {"on_each_member's_sign": {"agree": 3, "disagree": 0}, "on_each_pair's_order": {"agree": 2, "disagree": 1}, "mean_difference": 1.03, "mean_absolute_difference_as_percent_of_the_mean_size": 74.5, "mean_absolute_difference_in_changes_between_members_as_percent_of_their_mean_size": 103.8}, "ωB97M-V on a cluster against r²SCAN+rVV10": {"on_each_member's_sign": {"agree": 3, "disagree": 0}, "on_each_pair's_order": {"agree": 3, "disagree": 0}, "mean_difference": 0.22, "mean_absolute_difference_as_percent_of_the_mean_size": 15.9, "mean_absolute_difference_in_changes_between_members_as_percent_of_their_mean_size": 11.4}}}, {"quantity": "the adsorption energy, in eV", "methods_and_checks": ["Plane-wave PAW DFT on slabs in VASP 6.6.1, with no zero-point terms. A learned potential proposed the structures, r²SCAN+rVV10 converged them, and any other method is a single point on those. Where 17 saddles from the same search were set against experiments, mostly for small molecules on silicon and metals, r²SCAN+rVV10's energy from the gas was off by 0.38 eV on average (70% of their mean size), and too low in 16. Against seven measured activation energies of eliminations from silanes, halodisilanes and germanes in the gas, r²SCAN+rVV10 with zero-point terms was off by 0.18 eV on average (8%), and missed our mark on the changes between like reactions (0.28 eV off, or about 100% of their mean size). On those molecules ωB97M-V (7%) and CCSD(T) (5%) met our marks. The highest step of one atom's removal didn't predict the measured activation energies of eight whole etches of Si and SiO₂, and missed our mark. Three of those, all by halogens or their atoms, had a stage for which no path to a stable product was found, and the other five were off by 0.8 eV on average (about 80%). These checks, and any counts of repeated searches, are from calculations in our DFT code, another code. The quickest 26 of 28 steps that were searched afresh in both codes had the same sort of outcome, though in one a search found only a part of the path. Their r²SCAN+rVV10 barriers and other energies differed by a mean 0.018 eV (under 2%), and by at most 0.05 eV but for two reaction energies (0.13 and 0.28 eV), whose searches probably found different products. The other 2 weren't compared. RPBE has no dispersion term, so can put a state that dispersion binds, as it does a large adsorbed molecule, far too high. The methods' agreement is therefore also counted without it. A value “on a cluster” is a hybrid's on the slab, corrected to the named method on a cluster that is cut from it, and so isn't independent of that hybrid's."], "members": [{"member": "H₂O", "note": "Its own record lists a doubt.", "r²SCAN+rVV10": -1.33, "CCSD(T) on a cluster": -1.2, "HSE06-D3(BJ)": -1.26, "rev-vdW-DF2": -1.21, "RPBE": -0.48, "ωB97M-V on a cluster": -1.24}, {"member": "a group of the surface", "r²SCAN+rVV10": -0.66, "CCSD(T) on a cluster": -0.61, "HSE06-D3(BJ)": -0.63, "rev-vdW-DF2": -0.61, "RPBE": -0.26, "ωB97M-V on a cluster": -0.63}, {"member": "none", "r²SCAN+rVV10": -0.66, "CCSD(T) on a cluster": -0.62, "HSE06-D3(BJ)": -0.63, "rev-vdW-DF2": -0.61, "RPBE": -0.27, "ωB97M-V on a cluster": -0.61}], "agreement": {"margin": 0.03, "all methods but CCSD(T) on a cluster and RPBE and ωB97M-V on a cluster": {"on_each_member's_sign": {"agree": 3, "disagree": 0}, "on_each_pair's_order": {"agree": 2, "disagree": 0, "too_close_to_tell": 1}}, "all methods": {"on_each_member's_sign": {"agree": 3, "disagree": 0}, "on_each_pair's_order": {"agree": 2, "disagree": 0, "too_close_to_tell": 1}}, "HSE06-D3(BJ) against r²SCAN+rVV10": {"on_each_member's_sign": {"agree": 3, "disagree": 0}, "on_each_pair's_order": {"agree": 2, "disagree": 0, "too_close_to_tell": 1}, "mean_difference": 0.0433, "mean_absolute_difference_as_percent_of_the_mean_size": 4.9, "mean_absolute_difference_in_changes_between_members_as_percent_of_their_mean_size": 6.0}, "rev-vdW-DF2 against r²SCAN+rVV10": {"on_each_member's_sign": {"agree": 3, "disagree": 0}, "on_each_pair's_order": {"agree": 2, "disagree": 0, "too_close_to_tell": 1}, "mean_difference": 0.0733, "mean_absolute_difference_as_percent_of_the_mean_size": 8.3, "mean_absolute_difference_in_changes_between_members_as_percent_of_their_mean_size": 10.4}, "CCSD(T) on a cluster against r²SCAN+rVV10": {"on_each_member's_sign": {"agree": 3, "disagree": 0}, "on_each_pair's_order": {"agree": 2, "disagree": 0, "too_close_to_tell": 1}, "mean_difference": 0.0733, "mean_absolute_difference_as_percent_of_the_mean_size": 8.3, "mean_absolute_difference_in_changes_between_members_as_percent_of_their_mean_size": 13.4}, "RPBE against r²SCAN+rVV10": {"on_each_member's_sign": {"agree": 3, "disagree": 0}, "on_each_pair's_order": {"agree": 2, "disagree": 0, "too_close_to_tell": 1}, "mean_difference": 0.547, "mean_absolute_difference_as_percent_of_the_mean_size": 61.9, "mean_absolute_difference_in_changes_between_members_as_percent_of_their_mean_size": 68.7}, "ωB97M-V on a cluster against r²SCAN+rVV10": {"on_each_member's_sign": {"agree": 3, "disagree": 0}, "on_each_pair's_order": {"agree": 2, "disagree": 0, "too_close_to_tell": 1}, "mean_difference": 0.0567, "mean_absolute_difference_as_percent_of_the_mean_size": 6.4, "mean_absolute_difference_in_changes_between_members_as_percent_of_their_mean_size": 9.0}}}, {"quantity": "the reaction energy, in eV", "methods_and_checks": ["Plane-wave PAW DFT on slabs in VASP 6.6.1, with no zero-point terms. A learned potential proposed the structures, r²SCAN+rVV10 converged them, and any other method is a single point on those. Where 17 saddles from the same search were set against experiments, mostly for small molecules on silicon and metals, r²SCAN+rVV10's energy from the gas was off by 0.38 eV on average (70% of their mean size), and too low in 16. Against seven measured activation energies of eliminations from silanes, halodisilanes and germanes in the gas, r²SCAN+rVV10 with zero-point terms was off by 0.18 eV on average (8%), and missed our mark on the changes between like reactions (0.28 eV off, or about 100% of their mean size). On those molecules ωB97M-V (7%) and CCSD(T) (5%) met our marks. The highest step of one atom's removal didn't predict the measured activation energies of eight whole etches of Si and SiO₂, and missed our mark. Three of those, all by halogens or their atoms, had a stage for which no path to a stable product was found, and the other five were off by 0.8 eV on average (about 80%). These checks, and any counts of repeated searches, are from calculations in our DFT code, another code. The quickest 26 of 28 steps that were searched afresh in both codes had the same sort of outcome, though in one a search found only a part of the path. Their r²SCAN+rVV10 barriers and other energies differed by a mean 0.018 eV (under 2%), and by at most 0.05 eV but for two reaction energies (0.13 and 0.28 eV), whose searches probably found different products. The other 2 weren't compared. RPBE has no dispersion term, so can put a state that dispersion binds, as it does a large adsorbed molecule, far too high. The methods' agreement is therefore also counted without it. A value “on a cluster” is a hybrid's on the slab, corrected to the named method on a cluster that is cut from it, and so isn't independent of that hybrid's. A relay comes back unchanged, so it can't change this energy. Any differences here only show which forms of the surface and the product each case's search found."], "members": [{"member": "H₂O", "note": "Its own record lists a doubt. It's to the lowest product found, which is at another bond or site than the path. The path's own is +1.67 eV in r²SCAN+rVV10.", "r²SCAN+rVV10": -0.13, "HSE06-D3(BJ)": -0.02, "rev-vdW-DF2": -0.05, "RPBE": 0.32}, {"member": "a group of the surface", "note": "It's to the lowest product found, which is at another bond or site than the path. The path's own is +1.30 eV in r²SCAN+rVV10.", "r²SCAN+rVV10": -0.13, "HSE06-D3(BJ)": -0.02, "rev-vdW-DF2": -0.05, "RPBE": 0.33}, {"member": "none", "note": "It's to the lowest product found. The path's own is +0.03 eV in r²SCAN+rVV10.", "r²SCAN+rVV10": -0.13, "HSE06-D3(BJ)": -0.02, "rev-vdW-DF2": -0.05, "RPBE": 0.33}], "agreement": {"margin": 0.03, "all methods but RPBE": {"on_each_member's_sign": {"agree": 0, "disagree": 0, "too_close_to_tell": 3}, "on_each_pair's_order": {"agree": 0, "disagree": 0, "too_close_to_tell": 3}}, "all methods": {"on_each_member's_sign": {"agree": 0, "disagree": 3}, "on_each_pair's_order": {"agree": 0, "disagree": 0, "too_close_to_tell": 3}}, "HSE06-D3(BJ) against r²SCAN+rVV10": {"on_each_member's_sign": {"agree": 0, "disagree": 0, "too_close_to_tell": 3}, "on_each_pair's_order": {"agree": 0, "disagree": 0, "too_close_to_tell": 3}, "mean_difference": 0.11, "mean_absolute_difference_as_percent_of_the_mean_size": 84.6, "mean_absolute_difference_in_changes_between_members_as_percent_of_their_mean_size": null}, "rev-vdW-DF2 against r²SCAN+rVV10": {"on_each_member's_sign": {"agree": 3, "disagree": 0}, "on_each_pair's_order": {"agree": 0, "disagree": 0, "too_close_to_tell": 3}, "mean_difference": 0.08, "mean_absolute_difference_as_percent_of_the_mean_size": 61.5, "mean_absolute_difference_in_changes_between_members_as_percent_of_their_mean_size": null}, "RPBE against r²SCAN+rVV10": {"on_each_member's_sign": {"agree": 0, "disagree": 3}, "on_each_pair's_order": {"agree": 0, "disagree": 0, "too_close_to_tell": 3}, "mean_difference": 0.457, "mean_absolute_difference_as_percent_of_the_mean_size": 351.3, "mean_absolute_difference_in_changes_between_members_as_percent_of_their_mean_size": null}}}]}